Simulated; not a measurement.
{"formula": "TlBiMnCl6", "space_group": "P-31c", "property": "magnetic ground state among collinear orders", "method": {"name": "r²SCAN+U+rVV10 (U = 1.7 eV on Mn)", "program": "dft", "known_error": "On oxides and halides with a U in our tests, it told rightly whether a magnet has a net moment or is an antiferromagnet in 158 of 184, missed measured ordered moments by 0.3 μB on average, and gave an order to 10 of 11 that really have none. Its competing phases and elements may have used any of our builds. Put on one zero, their energies agreed within 0.13 meV per atom in nine of ten, but about one magnetic run in fifty ended in another state."}, "notes": ["The moments are spins alone, and a site's is that within a sphere whose radius is about 0.4 of its atom's shortest bond.", "The values with spin–orbit coupling rest on a further run, with no atom moved and the spins started along c. All the others leave it out.", "In our tests on five chlorides and bromides, the gap in r²SCAN with a U was up to 1.5 eV too narrow.", "With spin–orbit coupling a gap in r²SCAN+U+rVV10 is usually too narrow, so it needn't be nearer the real one than the gap without.", "The nearest spins form triangles, whose three spins can't all be opposed. So a non-collinear order, which this search leaves out, may be lower."], "caution": "Some of these results are doubtful; see the notes after them.", "values": {"magnetic_order": "antiferromagnetic", "kind_of_order_is_decided_in_this_method": false, "net_moment_μB_per_formula_unit": 0.0, "site_moments_μB": {"Mn": [4.5, -4.5]}, "with_spin_orbit": {"sizes_of_spin_moments_μB": {"Mn": 4.5}}, "without_it_on_the_same_k_points": {"sizes_of_spin_moments_μB": {"Mn": 4.5}}, "list_of_orders": [{"order": "the ground state's order (spins opposed in 2/3 of the Mn–Mn pairs at 6.87 Å and 1/3 at 7.74 Å)", "energy_meV_per_magnetic_atom": -0.4}, {"order": "spins opposed in 2/3 of the Mn–Mn pairs at 6.87 Å and half at 7.74 Å", "energy_meV_per_magnetic_atom": -0.3}, {"order": "spins opposed in 2/3 of the Mn–Mn pairs at 6.87 Å and 2/3 at 7.74 Å", "energy_meV_per_magnetic_atom": -0.2}, {"order": "spins opposed in none of the Mn–Mn pairs at 6.87 Å and all at 7.74 Å", "energy_meV_per_magnetic_atom": -0.2}, {"order": "parallel spins", "energy_meV_per_magnetic_atom": 0}]}, "structure": {"cell": {"a": 6.865, "c": 13.297}, "sites": [["Tl", "2b", 0, 0, 0], ["Bi", "2c", "1/3", "2/3", 0.25], ["Mn", "2d", "2/3", "1/3", 0.25], ["Cl", "12i", 0.0191, 0.3839, 0.637]], "relaxed_in": "r²SCAN+U+rVV10 (U = 1.7 eV on Mn)", "starting_structure": "a calculated one from the Alexandria database"}, "ground_state": {"method": "r²SCAN+U+rVV10", "program": "dft", "energy_above_hull_meV_per_atom": 29}, "notes_on_the_results": {"notes": ["By their coarse meshes of k-points, the list's energies can be several meV off.", "The lowest orders that were compared lie within 1 meV per magnetic atom of each other, so in this method the crystal would order only below about 10 K, if at all, unless other pairs of spins couple more strongly.", "The magnetic order is undecided, since the lowest states are too close to rank with confidence. One of them has a net moment of 5.0 μB per formula unit, and the values are for another. Spins are opposed in 2/3 of the Mn–Mn pairs at 6.87 Å and in 1/3 at 7.74 Å. The spins form (100) layers 2.0 to 4.0 Å apart, two up and two down. With its spins parallel, the net moment is 5.00 μB per formula unit, which counts the spin outside the spheres too.", "This is the lowest state found from six collinear starts. The list's distances and energies, per Mn, are from rougher runs with fewer k-points, on the structure relaxed from parallel spins. With the full k-points, and relaxed only where that promised a gain, this state lies 0.4 meV per Mn below parallel spins. Relaxing this order promised next to no gain, so its structure is the one to which the parallel start relaxed. The gap depends on the order: in r²SCAN+U+rVV10 and on the same k-points, another state, with a net moment of 5.0 μB per formula unit, has a gap that is 0.20 eV narrower. The list leaves out further states, from −0.1 up.", "The ground state's band edges weren't searched for again with spin–orbit coupling, so its gap with that may be too wide."]}}